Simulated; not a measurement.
{"series": "The ions of CoH₂₋ₙ(iPr-amd)ₙ, in the gas", "what_changes": "the number of H ligands that iPr-amd replaces, n", "about": "These values are gathered from the members' own records, and the series may have further members that aren't given here. A pair of members is compared in the methods that have both. The methods disagree on it if two put it in opposite orders, each by more than any stated margin, and it's otherwise too close to tell if one is within that margin. Signs are counted likewise. A percentage is null where the mean size is within the margin. Agreement between methods doesn't show that they're right.", "quantities": [{"quantity": "the vertical ionisation energy, in eV", "methods_and_checks": ["Single points in PySCF, in a triple-zeta basis with diffuse functions (quadruple zeta for CCSD(T)), on ωB97X-D3(BJ) structures, with a shared spin–orbit shift and, unless the value is vertical, zero-point energy. A member may never have been made. The check that follows covers only the members that are marked as within it. On 24 measured vertical ionisation energies of transition metals' compounds (d⁰ and d¹⁰ halides and oxides, metallocenes and two carbonyls), ωB97M-V is off by a mean of 0.22 eV (2.3%), which passes the limit of 5% that was set beforehand, as do its trends."], "members": [{"member": "CoH2", "note": "The run of CoH2⁺ at the neutral's structure with spin–orbit coupling didn't converge in its own spin, so its values lack that shift.", "ωB97M-V": 10.13, "PBE0-D3(BJ)": 9.89, "r²SCAN-D4": 9.84, "B2GP-PLYP-D3(BJ)": 9.99, "CCSD(T)": 10.06}, {"member": "CoH(iPr-amd)", "note": "The lowest state of CoH(iPr-amd)⁺ at the neutral's structure differs from the neutral's by more than one electron's orbital, so a spectrum's first strong band may be another's.", "ωB97M-V": 7.5, "PBE0-D3(BJ)": 7.29, "r²SCAN-D4": 7.05, "B2GP-PLYP-D3(BJ)": 7.57}, {"member": "Co(iPr-amd)2", "note": "The lowest state of Co(iPr-amd)2⁺ at the neutral's structure differs from the neutral's by more than one electron's orbital, so a spectrum's first strong band may be another's.", "ωB97M-V": 6.86, "PBE0-D3(BJ)": 6.43, "r²SCAN-D4": 6.08, "B2GP-PLYP-D3(BJ)": 6.95}], "agreement": {"margin": 0.05, "all methods": {"on_each_member's_sign": {"agree": 3, "disagree": 0}, "on_each_pair's_order": {"agree": 3, "disagree": 0}}, "PBE0-D3(BJ) against ωB97M-V": {"on_each_member's_sign": {"agree": 3, "disagree": 0}, "on_each_pair's_order": {"agree": 3, "disagree": 0}, "mean_difference": -0.293, "mean_absolute_difference_as_percent_of_the_mean_size": 3.6, "mean_absolute_difference_in_changes_between_members_as_percent_of_their_mean_size": 6.7}, "r²SCAN-D4 against ωB97M-V": {"on_each_member's_sign": {"agree": 3, "disagree": 0}, "on_each_pair's_order": {"agree": 3, "disagree": 0}, "mean_difference": -0.507, "mean_absolute_difference_as_percent_of_the_mean_size": 6.2, "mean_absolute_difference_in_changes_between_members_as_percent_of_their_mean_size": 15.0}, "B2GP-PLYP-D3(BJ) against ωB97M-V": {"on_each_member's_sign": {"agree": 3, "disagree": 0}, "on_each_pair's_order": {"agree": 3, "disagree": 0}, "mean_difference": 0.00667, "mean_absolute_difference_as_percent_of_the_mean_size": 1.2, "mean_absolute_difference_in_changes_between_members_as_percent_of_their_mean_size": 7.0}}}, {"quantity": "the adiabatic ionisation energy, in eV", "methods_and_checks": ["Single points in PySCF, in a triple-zeta basis with diffuse functions (quadruple zeta for CCSD(T)), on ωB97X-D3(BJ) structures, with a shared spin–orbit shift and, unless the value is vertical, zero-point energy. A member may never have been made. Each ion has the lowest form that any start reached. Other isomers weren't searched for, and may lie lower. The check that follows covers only the members that are marked as within it. On 23 measured adiabatic ionisation energies of transition metals' compounds (small oxides, carbonyls, Cp compounds and three monofluorides), ωB97M-V is off by a mean of 0.22 eV (2.9%), which passes the limit of 5% that was set beforehand, as do its trends."], "members": [{"member": "CoH2", "note": "CoH2⁺ has 1 new H–H contact at a bonding distance (0.79 Å). So this value isn't comparable with an intact ion's.", "ωB97M-V": 7.32, "PBE0-D3(BJ)": 7.43, "r²SCAN-D4": 7.53, "B2GP-PLYP-D3(BJ)": 7.08, "CCSD(T)": 7.47}, {"member": "CoH(iPr-amd)", "note": "The triplet of CoH(iPr-amd)⁺ lies too close to its quintet to be sure of its spin.", "ωB97M-V": 7.32, "PBE0-D3(BJ)": 7.13, "r²SCAN-D4": 6.95, "B2GP-PLYP-D3(BJ)": 7.38}, {"member": "Co(iPr-amd)2", "ωB97M-V": 6.62, "PBE0-D3(BJ)": 6.39, "r²SCAN-D4": 5.9, "B2GP-PLYP-D3(BJ)": 6.5}], "agreement": {"margin": 0.05, "all methods": {"on_each_member's_sign": {"agree": 3, "disagree": 0}, "on_each_pair's_order": {"agree": 2, "disagree": 1}}, "PBE0-D3(BJ) against ωB97M-V": {"on_each_member's_sign": {"agree": 3, "disagree": 0}, "on_each_pair's_order": {"agree": 2, "disagree": 0, "too_close_to_tell": 1}, "mean_difference": -0.103, "mean_absolute_difference_as_percent_of_the_mean_size": 2.5, "mean_absolute_difference_in_changes_between_members_as_percent_of_their_mean_size": 48.6}, "r²SCAN-D4 against ωB97M-V": {"on_each_member's_sign": {"agree": 3, "disagree": 0}, "on_each_pair's_order": {"agree": 2, "disagree": 0, "too_close_to_tell": 1}, "mean_difference": -0.293, "mean_absolute_difference_as_percent_of_the_mean_size": 6.1, "mean_absolute_difference_in_changes_between_members_as_percent_of_their_mean_size": 132.9}, "B2GP-PLYP-D3(BJ) against ωB97M-V": {"on_each_member's_sign": {"agree": 3, "disagree": 0}, "on_each_pair's_order": {"agree": 2, "disagree": 0, "too_close_to_tell": 1}, "mean_difference": -0.1, "mean_absolute_difference_as_percent_of_the_mean_size": 2.0, "mean_absolute_difference_in_changes_between_members_as_percent_of_their_mean_size": 42.9}}}, {"quantity": "the adiabatic electron affinity, in eV", "methods_and_checks": ["Single points in PySCF, in a triple-zeta basis with diffuse functions (quadruple zeta for CCSD(T)), on ωB97X-D3(BJ) structures, with a shared spin–orbit shift and, unless the value is vertical, zero-point energy. A member may never have been made. Each ion has the lowest form that any start reached. Other isomers weren't searched for, and may lie lower. The check that follows covers only the members that are marked as within it. On 36 measured adiabatic electron affinities of transition metals' compounds (mostly oxides and carbonyls, with only two halides), ωB97M-V is off by a mean of 0.20 eV (9.8%), which passes the limit of 12% that was set beforehand, as do its trends."], "members": [{"member": "CoH2", "ωB97M-V": 1.46, "PBE0-D3(BJ)": 1.36, "r²SCAN-D4": 1.66, "B2GP-PLYP-D3(BJ)": 1.57, "CCSD(T)": 1.37}, {"member": "CoH(iPr-amd)", "note": "In the reference determinant of B2GP-PLYP-D3(BJ), CoH(iPr-amd)⁻ is a mixture of spins (⟨S²⟩ is 2.25, against 2.00 for a pure triplet), which makes B2GP-PLYP-D3(BJ) less sure.", "ωB97M-V": 0.65, "PBE0-D3(BJ)": 0.56, "r²SCAN-D4": 0.82, "B2GP-PLYP-D3(BJ)": 0.73}, {"member": "Co(iPr-amd)2", "note": "In ωB97M-V the anion lies above the neutral and a free electron, so it's at best metastable. The double hybrid lies 0.81 eV outside the other functionals' range for this value. Either side may be wrong, as where one determinant describes a species badly. In the reference determinant of B2GP-PLYP-D3(BJ), Co(iPr-amd)2⁻ is a mixture of spins (⟨S²⟩ is 3.00, against 2.00 for a pure triplet), which makes B2GP-PLYP-D3(BJ) less sure. Its own record has more doubts.", "ωB97M-V": -0.13, "PBE0-D3(BJ)": -0.21, "r²SCAN-D4": 0.08, "B2GP-PLYP-D3(BJ)": -1.03}], "agreement": {"margin": 0.05, "all methods": {"on_each_member's_sign": {"agree": 2, "disagree": 1}, "on_each_pair's_order": {"agree": 3, "disagree": 0}}, "PBE0-D3(BJ) against ωB97M-V": {"on_each_member's_sign": {"agree": 3, "disagree": 0}, "on_each_pair's_order": {"agree": 3, "disagree": 0}, "mean_difference": -0.09, "mean_absolute_difference_as_percent_of_the_mean_size": 12.1, "mean_absolute_difference_in_changes_between_members_as_percent_of_their_mean_size": 1.3}, "r²SCAN-D4 against ωB97M-V": {"on_each_member's_sign": {"agree": 2, "disagree": 1}, "on_each_pair's_order": {"agree": 3, "disagree": 0}, "mean_difference": 0.193, "mean_absolute_difference_as_percent_of_the_mean_size": 25.9, "mean_absolute_difference_in_changes_between_members_as_percent_of_their_mean_size": 2.5}, "B2GP-PLYP-D3(BJ) against ωB97M-V": {"on_each_member's_sign": {"agree": 3, "disagree": 0}, "on_each_pair's_order": {"agree": 3, "disagree": 0}, "mean_difference": -0.237, "mean_absolute_difference_as_percent_of_the_mean_size": 48.7, "mean_absolute_difference_in_changes_between_members_as_percent_of_their_mean_size": 63.5}}}, {"quantity": "the peak of the total cross section for ionisation by electrons, in Å²", "methods_and_checks": ["The binary-encounter-Bethe (BEB) model, on PySCF's Hartree–Fock orbitals with its threshold moved to DFT's ionisation energy, or on G₀W₀'s levels from ωB97X-D3(BJ). Both have core potentials beyond Ne. On 1 measured peak cross section of a transition metal's compound, BEB on Hartree–Fock's levels is off by 0.30 Å² (2.0%), but that is too few to judge."], "members": [{"member": "CoH2", "BEB on Hartree–Fock's levels": 4.44, "BEB on G₀W₀'s levels": 4.78}, {"member": "CoH(iPr-amd)", "BEB on Hartree–Fock's levels": 26.6, "BEB on G₀W₀'s levels": 30.3}, {"member": "Co(iPr-amd)2", "BEB on Hartree–Fock's levels": 51.0, "BEB on G₀W₀'s levels": 59.6}], "agreement": {"BEB on G₀W₀'s levels against BEB on Hartree–Fock's levels": {"on_each_member's_sign": {"agree": 3, "disagree": 0}, "on_each_pair's_order": {"agree": 3, "disagree": 0}, "mean_difference": 4.21, "mean_absolute_difference_as_percent_of_the_mean_size": 15.4, "mean_absolute_difference_in_changes_between_members_as_percent_of_their_mean_size": 17.7}}}, {"quantity": "the mean static electronic polarisability, in Å³", "methods_and_checks": ["ωB97M-V without its VV10 term, in PySCF, with all electrons in x2c-TZVPPall and diffuse functions. The polarisability is the electronic part alone, from the dipole in small static fields. The check that follows covers only the members that are marked as within it. On 16 measured polarisabilities (of hydrides, halides, three metallocenes and OsO4), ωB97M-V is off by a mean of 0.31 Å³ (3.6%), which passes the limit of 6% that was set beforehand, as do its trends."], "members": [{"member": "CoH2", "ωB97M-V": 4.86}, {"member": "CoH(iPr-amd)", "ωB97M-V": 21.9}, {"member": "Co(iPr-amd)2", "ωB97M-V": 38.3}]}]}